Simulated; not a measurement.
{"formula": "Zr2FeAu", "space_group": "P4/mmm", "property": "magnetocrystalline anisotropy and orbital moments", "method": {"name": "r²SCAN with spin–orbit coupling, in the projected form, by second variation, summed by tetrahedra", "program": "dft", "known_error": "On 20 ferromagnetic metals in our tests, given their measured structures and orders, it had the measured easy direction for 16 and the anisotropy constant within a factor of two for 10, but another order can reverse its sign. r²SCAN has no unique form for spins that can tilt. On 60 random magnets with small cells, in the DFT code but with smearing, older PAW data and coarser k-meshes, the spin–orbit part in its multicollinear form, which we trust less, differed from the projected form's by a median of 21%, and had the other sign for 6. In the projected form, second variation came within 10% of self-consistent runs for 56 of the 58 of those that had both."}, "notes": ["With so heavy an element, second variation can be a third off a self-consistent result.", "The anisotropy is for 0 K, and includes the dipolar energy. We haven't tested the orbital moments against measurements.", "The remaining notes are on the crystal's structure and ground state.", "r²SCAN puts the magnetic metals Cr, Fe and Co too low in energy beside many of their compounds, so one that has been made can seem unstable, most of all where that element is among its competing phases.", "r²SCAN can give a metal moments that are too large, or that the real one lacks, and can choose the wrong order."], "values": {"anisotropy_constant_MJ_per_m3": -0.82, "anisotropy_energy_meV_per_magnetic_atom": -0.38, "easy_plane_at_right_angles_to": "c", "direction_is_clear_of_the_k_point_error": true, "orbital_moments_μB": {"spins along c": {"Zr": -0.01, "Fe": 0.049}, "spins along a": {"Zr": -0.021, "Fe": 0.053}}}, "structure": {"cell": {"a": 3.289, "c": 6.801}, "sites": [["Zr", "2g", 0, 0, 0.2279], ["Fe", "1c", 0.5, 0.5, 0], ["Au", "1d", 0.5, 0.5, 0.5]], "relaxed_in": "r²SCAN", "starting_structure": "a calculated one from the Alexandria database"}, "ground_state": {"method": "r²SCAN", "program": "dft", "energy_above_hull_meV_per_atom": 74, "magnetic_order": "antiferromagnetic"}, "notes_on_the_results": {"notes": ["In the calculated order, spins are parallel out to 6.58 Å, and opposed in all of the Fe–Fe pairs at 6.80 Å and in none at 7.35 Å. The real crystal's pattern can be another.", "Spin–orbit coupling is added to the collinear state by second variation. In r²SCAN the spin moments within atomic spheres are Zr ±0.38, Fe ±2.12 μB. The magnetic atoms are taken to be those of Fe.", "The spins lie in the plane at right angles to c. Along c they cost 0.377 meV per magnetic atom more, so K = −0.82 MJ/m³, to within about 0.08 from the k-points and how they are summed.", "In meV per magnetic atom, the energy along a less that along c is made of −0.360 from spin–orbit coupling in second variation with smearing, +0.000 from removing the smearing and −0.016 from the dipolar fields between the atoms (without a sample's shape). Half the change in each element's spin–orbit energy is Zr +0.204, Fe −0.095, Au −0.468. That splits what two elements cause together equally between them, and would add up to the first part if second order were exact.", "Orbital moments are means over a site's atoms, projected on orthogonalised (Löwdin) atomic orbitals, in second variation, and positive where parallel to the atom's spin.", "The dipolar part is summed over the spin density of the run without spin–orbit coupling. It leaves out each atom's field on itself, taking an atom to be all the points that lie nearest to it.", "In its projected form, r²SCAN sees the spin density only along the direction that is being tested, so a tilt of the spins away from that direction has no exchange field.", "The finest k-mesh has 9,801 points. The directions' energies are summed on it by tetrahedra, which have no smearing but converge more slowly with the k-mesh. The density, the spin and orbital moments and the elements' shares have a Gaussian smearing of 0.1 eV. The PAW data and the cutoff, of 561 eV, are the defaults of the DFT code."]}, "run_times": {"this_property": ["r²SCAN single point (8 atoms, 363 k-points, spin-polarised): 21 s on 4 vCPUs (Intel Xeon).", "NumPy and SciPy, dipolar sum over the spin density: 4 s on 4 vCPUs (Intel Xeon).", "r²SCAN single point with force-theorem magnetic anisotropy, continued from the converged state, 2 runs (8 atoms, 363 k-points, spin-polarised): 2.6 min (2,904-point k-mesh for the non-self-consistent bands) and 6.1 min (9,801-point k-mesh for the non-self-consistent bands) on 4 vCPUs (Intel Xeon).", "Together these used 37 vCPU-minutes."]}}